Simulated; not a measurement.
{"formula": "Ti3GeC2", "space_group": "P6_3/mmc", "property": "cell", "units": {"volume": "Å³ per atom", "a": "Å", "c": "Å"}, "notes": ["A calculated cell leaves out zero-point and thermal expansion, unless its method names them.", "The starting structure is a calculated one from the Materials Project, with 12 atoms in the primitive cell.", "Each ground state has the lowest of a few collinear magnetic orders, which needn't be the real crystal's.", "A method without structure_from relaxed the crystal itself. Its time sums all of its runs on this crystal, with any search of magnetic orders. A method with structure_from starts from that ground state, whose runs its time leaves out, and so does one with relaxed_again_from, which then relaxes the crystal by its own method. Runs on elements and free atoms, which many crystals share, are mostly left out too. Machines differ, so like runs' times can differ severalfold. K-points are counted before symmetry."], "calculated": {"the local density approximation": [{"method": "LDA", "program": "our DFT code", "values": {"volume": 11.71, "a": 3.041, "c": 17.542}, "magnetic_order": "none", "vCPU_hours": 0.061, "longest_run": "Our DFT code, LDA single point with band energies (12 atoms, 507 k-points, bands at 162 k-points): 12 s on 4 vCPUs (Intel Xeon)"}], "GGAs": [{"method": "AM05", "program": "VASP 6.6.1", "values": {"volume": 11.96, "a": 3.059, "c": 17.7}, "magnetic_order": "none"}, {"method": "BLYP", "program": "our DFT code", "values": {"volume": 12.86, "a": 3.14, "c": 18.069}, "magnetic_order": "none", "vCPU_hours": 0.072, "longest_run": "Our DFT code, BLYP single point with band energies (12 atoms, 441 k-points, bands at 153 k-points): 13 s on 4 vCPUs (Intel Xeon)"}, {"method": "PBE", "program": "our DFT code", "values": {"volume": 12.38, "a": 3.096, "c": 17.899}, "magnetic_order": "none", "vCPU_hours": 0.064, "longest_run": "Our DFT code, PBE single point with band energies (12 atoms, 507 k-points, bands at 153 k-points): 12 s on 4 vCPUs (Intel Xeon)"}, {"method": "PBEsol", "program": "our DFT code", "values": {"volume": 12.0, "a": 3.064, "c": 17.706}, "magnetic_order": "none", "vCPU_hours": 0.069, "longest_run": "Our DFT code, PBEsol single point with band energies (12 atoms, 507 k-points, bands at 153 k-points): 13 s on 4 vCPUs (Intel Xeon)"}, {"method": "revPBE", "program": "our DFT code", "values": {"volume": 12.57, "a": 3.111, "c": 17.997}, "magnetic_order": "none", "vCPU_hours": 0.069, "longest_run": "Our DFT code, revPBE single point with band energies (12 atoms, 507 k-points, bands at 153 k-points): 13 s on 4 vCPUs (Intel Xeon)"}, {"method": "RPBE", "program": "our DFT code", "values": {"volume": 12.64, "a": 3.116, "c": 18.034}, "magnetic_order": "none", "vCPU_hours": 0.062, "longest_run": "Our DFT code, RPBE relaxation (12 atoms, 432 k-points, 5 steps): 11 s on 4 vCPUs (AMD EPYC)"}, {"method": "PBEsol, at 300 K with vibrations, on the crystal relaxed again in that", "program": "Our DFT code; the learned potential PET-OMAD; the learned potential PET-MAD; the learned potential PET-OMat", "relaxed_again_from": "r²SCAN", "calculation": "quasi-harmonic phonons", "notes": ["Learned potentials only chose its wavevectors and screened its stability."], "values": {"volume": 12.12}, "details": {"volume": "and 12.00 without them"}, "vCPU_hours": 7.0, "longest_run": "Our DFT code, PBEsol single point (48 atoms, 54 k-points): 1.9 min on 16 vCPUs (Intel Xeon)"}], "GGAs with dispersion forces": [{"method": "BEEF-vdW", "program": "VASP 6.6.1", "values": {"volume": 12.39, "a": 3.098, "c": 17.887}, "magnetic_order": "none"}, {"method": "optB86b-vdW", "program": "VASP 6.6.1", "values": {"volume": 12.19, "a": 3.083, "c": 17.762}, "magnetic_order": "none"}, {"method": "optB88-vdW", "program": "VASP 6.6.1", "values": {"volume": 12.35, "a": 3.099, "c": 17.817}, "magnetic_order": "none"}, {"method": "PBE+D3", "program": "our DFT code", "values": {"volume": 11.96, "a": 3.061, "c": 17.682}, "magnetic_order": "none", "vCPU_hours": 0.07, "longest_run": "Our DFT code, PBE+D3 single point with band energies (12 atoms, 507 k-points, bands at 153 k-points): 13 s on 4 vCPUs (Intel Xeon)"}, {"method": "rev-vdW-DF2", "program": "VASP 6.6.1", "values": {"volume": 12.21, "a": 3.085, "c": 17.771}, "magnetic_order": "none"}, {"method": "revPBE+D3", "program": "our DFT code", "values": {"volume": 11.75, "a": 3.043, "c": 17.588}, "magnetic_order": "none", "vCPU_hours": 0.067, "longest_run": "Our DFT code, revPBE+D3 relaxation (12 atoms, 432 k-points, 6 steps): 12 s on 4 vCPUs (Intel Xeon)"}, {"method": "rVV10", "program": "VASP 6.6.1", "values": {"volume": 12.58, "a": 3.116, "c": 17.942}, "magnetic_order": "none"}, {"method": "vdW-DF-cx", "program": "VASP 6.6.1", "values": {"volume": 12.07, "a": 3.073, "c": 17.713}, "magnetic_order": "none"}, {"method": "vdW-DF2", "program": "VASP 6.6.1", "values": {"volume": 13.11, "a": 3.163, "c": 18.157}, "magnetic_order": "none"}, {"method": "vdW-DF3-opt2", "program": "VASP 6.6.1", "values": {"volume": 12.16, "a": 3.081, "c": 17.75}, "magnetic_order": "none"}], "meta-GGAs": [{"method": "LAK", "program": "VASP 6.6.1", "values": {"volume": 12.52, "a": 3.11, "c": 17.933}, "magnetic_order": "none"}, {"method": "MS2", "program": "VASP 6.6.1", "values": {"volume": 12.15, "a": 3.08, "c": 17.751}, "magnetic_order": "none"}, {"method": "OFR2", "program": "VASP 6.6.1", "values": {"volume": 12.14, "a": 3.082, "c": 17.708}, "magnetic_order": "none"}, {"method": "revTPSS", "program": "VASP 6.6.1", "values": {"volume": 12.13, "a": 3.078, "c": 17.742}, "magnetic_order": "none"}, {"method": "r²SCAN", "program": "our DFT code", "values": {"volume": 12.27, "a": 3.09, "c": 17.803}, "magnetic_order": "none", "vCPU_hours": 0.15, "longest_run": "Our DFT code, r²SCAN single point with band energies (12 atoms, 507 k-points, bands at 153 k-points): 14 s on 16 vCPUs (Intel Xeon)"}, {"method": "r²SCAN", "program": "VASP 6.6.1", "values": {"volume": 12.27, "a": 3.091, "c": 17.792}, "magnetic_order": "none"}, {"method": "r²SCAN+D3", "program": "our DFT code", "values": {"volume": 12.08, "a": 3.075, "c": 17.709}, "magnetic_order": "none", "vCPU_hours": 0.14, "longest_run": "Our DFT code, r²SCAN+D3 relaxation (12 atoms, 432 k-points, 6 steps): 15 s on 16 vCPUs (Intel Xeon)"}, {"method": "r²SCAN+D4", "program": "our DFT code", "values": {"volume": 12.18, "a": 3.083, "c": 17.759}, "magnetic_order": "none", "vCPU_hours": 0.14, "longest_run": "Our DFT code, r²SCAN+D4 single point (12 atoms, 288 k-points, spin-polarised, light settings): 12 s on 4 vCPUs (AMD EPYC)"}, {"method": "r²SCAN+rVV10", "program": "our DFT code", "values": {"volume": 12.19, "a": 3.084, "c": 17.762}, "magnetic_order": "none", "vCPU_hours": 0.16, "longest_run": "Our DFT code, r²SCAN+rVV10 single point with band energies (12 atoms, 507 k-points, bands at 153 k-points): 16 s on 16 vCPUs (Intel Xeon)"}, {"method": "r²SCAN-L", "program": "VASP 6.6.1", "values": {"volume": 12.28, "a": 3.094, "c": 17.784}, "magnetic_order": "none"}, {"method": "SCAN", "program": "VASP 6.6.1", "values": {"volume": 12.16, "a": 3.081, "c": 17.749}, "magnetic_order": "none"}, {"method": "r²SCAN, at 300 K with vibrations", "program": "Our DFT code; the learned potential PET-OMAD; the learned potential PET-MAD; the learned potential PET-OMat", "structure_from": "r²SCAN", "calculation": "quasi-harmonic phonons", "notes": ["Learned potentials only chose its wavevectors and screened its stability."], "values": {"volume": 12.39}, "details": {"volume": "and 12.27 without them"}, "vCPU_hours": 23, "longest_run": "Our DFT code, r²SCAN single point (48 atoms, 48 k-points): 3.3 min on 16 vCPUs (Intel Xeon)"}], "hybrid functionals": [{"method": "B3LYP", "program": "our DFT code", "values": {"volume": 12.49, "a": 3.108, "c": 17.916}, "magnetic_order": "none", "vCPU_hours": 3.3, "longest_run": "Our DFT code, B3LYP relaxation (12 atoms, 128 k-points, 7 steps): 5.7 min on 16 vCPUs (AMD EPYC)"}, {"method": "HSE06", "program": "our DFT code", "values": {"volume": 12.1, "a": 3.071, "c": 17.779}, "magnetic_order": "none", "vCPU_hours": 3.1, "longest_run": "Our DFT code, HSE06 relaxation (12 atoms, 128 k-points, 6 steps): 6.1 min on 16 vCPUs (AMD EPYC)"}, {"method": "HSE06+D3", "program": "our DFT code", "values": {"volume": 11.6, "a": 3.029, "c": 17.52}, "magnetic_order": "none", "vCPU_hours": 2.1, "longest_run": "Our DFT code, HSE06+D3 relaxation (12 atoms, 128 k-points, 6 steps): 2.5 min on 16 vCPUs (AMD EPYC)"}, {"method": "HSEsol", "program": "our DFT code", "values": {"volume": 11.85, "a": 3.05, "c": 17.649}, "magnetic_order": "none", "vCPU_hours": 1.7, "longest_run": "Our DFT code, HSEsol relaxation (12 atoms, 128 k-points, 6 steps): 2.5 min on 16 vCPUs (AMD EPYC)"}, {"method": "PBE0", "program": "our DFT code", "values": {"volume": 12.07, "a": 3.068, "c": 17.765}, "magnetic_order": "none", "vCPU_hours": 3.0, "longest_run": "Our DFT code, PBE0 relaxation (12 atoms, 128 k-points, 6 steps): 4.2 min on 16 vCPUs (Intel Xeon)"}, {"method": "r²SCAN0", "program": "our DFT code", "values": {"volume": 12.02, "a": 3.067, "c": 17.713}, "magnetic_order": "ferromagnetic, too faint to trust", "vCPU_hours": 4.2, "longest_run": "Our DFT code, r²SCAN0 relaxation (12 atoms, 128 k-points, spin-polarised, 6 steps): 6.5 min on 16 vCPUs (AMD EPYC)"}, {"method": "r²SCANh", "program": "our DFT code", "values": {"volume": 12.17, "a": 3.082, "c": 17.761}, "magnetic_order": "ferromagnetic, too faint to trust", "vCPU_hours": 4.8, "longest_run": "Our DFT code, r²SCANh relaxation (12 atoms, 128 k-points, spin-polarised, 5 steps): 8.0 min on 16 vCPUs (AMD EPYC)"}]}, "without_a_value": [{"methods": ["AFQMC on the volume, on r²SCAN in our DFT code"], "why": "Our set-up doesn't run it: As it's set up here, AFQMC walks closed shells at one k-point, so it takes only an insulator without moments, and this crystal isn't one."}]}